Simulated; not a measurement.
{"formula": "CaCuSi4O10", "space_group": "P4/ncc", "property": "dielectric response", "method": {"name": "r²SCAN finite displacements for the vibrations and the Born charges, by forces and Berry phases, and HSE06 perturbation theory for the electronic permittivity, at 0 K, in its magnetic order", "program": "dft", "known_error": "In our tests of this method on magnetic insulators in which HSE06 gave a value, most of them with a U, the electronic permittivity was typically 5% from the measured one (12 crystals, whose mean errors reached 10%), and the static one typically 7% (15, many measured at room temperature, whose mean errors reached 21%)."}, "notes": ["Perturbation theory here doesn't take r²SCAN with spin, so the electronic permittivity is HSE06's, on the same structure.", "The indices and the reflectance, at normal incidence, hold well below the gap and above the vibrations, and the polarisability is by Clausius and Mossotti's relation. A single permittivity is a mean over directions, and the single index and the reflectance follow from the mean electronic permittivity. The principal indices are listed lowest first, and the birefringence is their spread.", "Tensors have x along a and y in the plane of a and b, and a Born tensor is that of the atom at its site's listed position, with a row for each direction of the field. An element's sites are numbered in the structure's order.", "The listed frequencies are harmonic, at Γ and transverse, with each degenerate set given once. Stability away from Γ wasn't calculated.", "The remaining notes are on the crystal's structure and ground state.", "r²SCAN can choose the wrong magnetic order, or give one to a crystal that really has none."], "caution": "The crystal's structure or ground state is in some doubt; see the notes after the results.", "structure": {"origin_choice": 2, "cell": {"a": 7.306, "c": 15.155}, "sites": [["Ca", "4b", 0.75, 0.25, 0], ["Cu", "4c", 0.25, 0.25, 0.082], ["Si", "16g", 0.0022, 0.0731, 0.3531], ["O", "8f", 0.5391, 0.4609, 0.25], ["O", "16g", 0.003, 0.7072, 0.6258], ["O", "16g", 0.0068, 0.1486, 0.0816]], "relaxed_in": "r²SCAN", "starting_structure": "a measured one from the Crystallography Open Database"}, "values": {"static_permittivity": 5.85, "electronic_permittivity": 2.61, "ionic_permittivity": 3.25, "refractive_index": 1.61, "principal_refractive_indices": [1.58, 1.632, 1.632], "birefringence": 0.052, "reflectance_below_the_gap": 0.055, "electronic_polarisability_Å3_per_formula_unit": 16.8, "static_permittivity_tensor": [[6.03, 0, 0], [0, 6.03, 0], [0, 0, 5.51]], "electronic_permittivity_tensor": [[2.66, 0, 0], [0, 2.66, 0], [0, 0, 2.5]], "born_charges_e": [{"site": "Ca", "mean": 2.48, "tensor": [[2.44, -0.07, 0], [0.07, 2.44, 0], [0, 0, 2.56]]}, {"site": "Cu", "mean": 1.77, "tensor": [[2.31, -0.01, 0], [0.01, 2.31, 0], [0, 0, 0.7]]}, {"site": "Si", "mean": 3.39, "tensor": [[3.49, -0.05, -0.09], [0.2, 3.31, -0.07], [0.02, 0.07, 3.37]]}, {"site": "O1", "mean": -1.8, "tensor": [[-1.17, -0.09, 0.33], [-0.09, -1.17, 0.33], [0.3, 0.3, -3.07]]}, {"site": "O2", "mean": -1.88, "tensor": [[-1.35, -0.26, 0.19], [-0.35, -3.04, 0.02], [0.15, 0.03, -1.25]]}, {"site": "O3", "mean": -1.67, "tensor": [[-1.96, -0.45, 0.11], [-0.34, -1.66, 0.4], [-0.02, 0.33, -1.4]]}], "infrared_active_frequencies_cm-1": [68, 85, 89, 100, 176, 189, 196, 208, 235, 257, 272, 280, 298, 324, 337, 341, 405, 418, 419, 441, 478, 505, 519, 549, 574, 593, 659, 753, 997, 1006, 1019, 1058, 1074, 1104, 1167, 1199], "permittivity_that_each_adds": [0.07, 0.0, 0.0, 0.01, 0.05, 0.62, 0.32, 0.03, 0.09, 0.0, 0.13, 0.05, 0.02, 0.03, 0.09, 0.01, 0.18, 0.02, 0.17, 0.0, 0.3, 0.0, 0.1, 0.18, 0.07, 0.01, 0.11, 0.01, 0.17, 0.06, 0.01, 0.19, 0.02, 0.0, 0.01, 0.12], "other_optical_frequencies_cm-1": [46, 63, 71, 72, 79, 84, 86, 98, 103, 113, 119, 126, 127, 133, 134, 138, 153, 165, 183, 186, 190, 198, 200, 220, 231, 231, 236, 240, 240, 245, 265, 283, 295, 308, 312, 325, 326, 326, 330, 333, 345, 355, 357, 358, 372, 374, 377, 378, 382, 398, 403, 416, 418, 421, 425, 425, 425, 435, 443, 457, 457, 473, 476, 479, 487, 499, 531, 560, 567, 570, 595, 618, 649, 652, 660, 755, 762, 770, 772, 781, 782, 794, 968, 972, 990, 995, 995, 1006, 1019, 1022, 1024, 1057, 1058, 1058, 1067, 1082, 1095, 1107, 1108, 1109, 1152, 1152, 1174, 1293], "highest_polar_longitudinal_frequency_cm-1": 1296}, "measured": ["Measured: refractive index 1.636 (cuprorivaite, at 589 nm)."], "ground_state": {"method": "r²SCAN", "program": "dft", "energy_above_hull_meV_per_atom": 12, "magnetic_order": "ferromagnetic", "kind_of_order_is_decided_in_this_method": false}, "notes_on_the_results": {"notes": ["Of the 3.25 that the ions add to the mean permittivity, 0.62 comes from the vibration at 189 cm⁻¹ (kinetic energy 79% Ca and 13% O), 0.32 from that at 196 cm⁻¹ (48% O, 18% Si, 17% Ca and 17% Cu) and 0.30 from that at 478 cm⁻¹ (69% O and 26% Si). The polar vibrations' mean frequency, weighted by what each adds and taken over inverse squares, is 286 cm⁻¹. That leaves out those under 176 cm⁻¹, which together add only 0.08.", "The lowest optical vibration's kinetic energy is 49% O, 32% Si and 14% Cu, and the highest one's 72% O and 28% Si.", "The structure's symmetry forbids piezoelectricity.", "For comparison, the crystal was relaxed again and calculated wholly in PBEsol, with a U of 7 eV on Cu. Its volume there is 0.5% larger. Its gap on the k-mesh is then 2.59 eV. That gives a mean electronic permittivity of 2.89 and a static one of 6.38, with the lowest vibration at 45 cm⁻¹. That relaxation, and any run in PBEsol with phonons or Berry phases, count in this record's times, but not in its values.", "The remaining notes are on the crystal's structure and ground state.", "The magnetic order is undecided, since the lowest states are too close to rank with confidence.", "Without a U, the gap in r²SCAN of a compound with moments on an open d shell can be several times too narrow."]}, "run_times": {"this_property": ["r²SCAN finite-difference Γ-point phonons with their ground state (64 atoms, 18 k-points, spin-polarised): 44 min on 16 vCPUs (AMD EPYC).", "r²SCAN single point with Berry-phase polarisation, 28 runs (64 atoms, 32 k-points, spin-polarised): 4.2 to 9.6 min each on 16 vCPUs (AMD EPYC), summing to 3.3 h.", "HSE06 single point (64 atoms, 8 k-points, spin-polarised): 2.0 min on 16 vCPUs (AMD EPYC).", "HSE06 DFPT permittivity and Born charges with their ground state (64 atoms, 8 k-points, spin-polarised): 30 min on 32 vCPUs (AMD EPYC).", "PBEsol+U single point, 3 runs (64 atoms, spin-polarised): from 18 s (16 k-points) to 28 s (75 k-points) on 16 vCPUs (AMD EPYC), summing to 65 s.", "PBEsol+U search for the lowest filling of the orbitals (64 atoms, 4 k-points, spin-polarised, light settings): 6.0 min on 4 vCPUs (AMD EPYC).", "PBEsol+U relaxation (64 atoms, 16 k-points, spin-polarised, 6 steps): 44 s on 16 vCPUs (AMD EPYC).", "PBEsol+U single point with band energies, 2 runs (64 atoms, 75 k-points, spin-polarised): 44 s (bands at 14 k-points) and 48 s (bands at 16 k-points) on 16 vCPUs (AMD EPYC).", "PBEsol+U DFPT Γ-point phonons, permittivity and Born charges with their ground state (64 atoms, 16 k-points, spin-polarised): 70 min on 16 vCPUs (AMD EPYC).", "Together these used 101 vCPU-hours."]}}